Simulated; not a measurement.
{"material": "amorphous B₂Hf₂O₇ on 4H-SiC", "family": "amorphous insulators on GaN and silicon carbide", "design": {"channel": "4H-SiC", "host": "Hf", "guest": "B", "share": 0.5, "nitrogen": 0}, "what": "one periodic stack of amorphous B₂Hf₂O₇ and 4H-SiC(0001), with two interfaces", "formula": "Hf18B18C120H24O75Si120", "method": "Quenched from the melt with the learned potential PET-MAD, and partly relaxed in r²SCAN with the channel's inner planes held. The barriers use this stack's line-up, HSE06 edges for the channel, and dielectric-dependent PBE0 edges for the vibrating glass. The channel is two mirrored halves, whose backs are capped with hydrogen and face each other across a gap.", "check_against_measurements": {"summary": "Barriers for holes were compared with 18 photoemission values from three groups, mostly of simple oxides on GaN. A change of insulator within one group's values was 0.63 eV off, against 1.03 eV for predicting no change, but among the metal oxides alone it was hardly better than predicting no change. Barriers for electrons failed the same check (1.6 eV off, no better than no change), and oxynitrides, the interface's own dipole and the other properties are unchecked.", "properties": {"barrier for holes": {"bar": "missed, with an error in a change of 0.63 eV, where 0.5 was allowed and predicting no change gives 1.03", "least_change_taken_as_resolved": "0.65 eV"}}, "failed": {"barrier for electrons": "an error in a change of 1.63 eV, against a bar of 0.50 and 1.60 for predicting no change"}}, "known_limit": "Against 12 measured cases on GaN and SiC, ten of this method's conduction edges were within about 0.8 eV, as often high as low. MgO's was about 3 eV too low, and that of an oxide of Al and Ti 1.5 eV too high. So a change in the barrier for electrons between insulators was no better than predicting none.", "caveats": ["By our own rule, a cell is partly crystallised if its cations' strongest Bragg peak is over half a perfect crystal's. Glassy ones have 0.15 to 0.4 of it, and some lie between.", "The hybrid's gaps of these glasses can miss those of real films by about 2 eV either way. Silica's is 9.9 eV against a measured 8.9 (Afanas'ev and Stesmans, 2000), and MgO's barriers on GaN are 2.3 eV for holes and 0.1 for electrons, against a measured 1.2 and 2.8 (Supardan and colleagues, 2019)."], "against_photoemission": "This very pair wasn't compared. In the check's Al₂Hf₂O₇ on 4H-SiC, the insulator's conduction edge over the channel's valence edge is 0.24 eV below one group's measured value, and the barrier for holes is 1.01 eV above one group's measured value. In the check's HfO₂ on 4H-SiC, the insulator's conduction edge over the channel's valence edge is 0.23 eV above one group's measured value, and the barrier for holes is 0.57 eV above one group's measured value. This design may miss by another amount.", "quench_ps": 13.8, "partly_crystallised": false, "strongest_bragg_peak_of_the_cations": 0.261, "barriers_ev": {"electrons": 1.46, "holes": 2.725}, "r2scan_gap_at_one_k_point_ev": 2.365, "largest_force_left_ev_angstrom": 0.101, "structure_from_learned_potential": {"lattice_angstrom": [[9.228, 5.328, 0.0], [-9.228, 5.328, 0.0], [0.0, 0.0, 44.286]], "sites_fractional": [["Si", 0.9901, 0.5028, 0.6209], ["Si", 0.1664, 0.8395, 0.6205], ["Si", 0.9958, 0.0001, 0.6187], ["Si", 0.1648, 0.3344, 0.6194], ["Si", 0.3251, 0.6577, 0.6196], ["Si", 0.3339, 0.1702, 0.6193], ["Si", 0.5004, 0.4984, 0.6192], ["Si", 0.661, 0.8314, 0.6194], ["Si", 0.4933, 0.9998, 0.6179], ["Si", 0.6622, 0.33, 0.6173], ["Si", 0.8337, 0.6671, 0.6173], ["Si", 0.8246, 0.1582, 0.622], ["C", 0.162, 0.6671, 0.6067], ["C", 0.3301, 0.0023, 0.6043], ["C", 0.1647, 0.1682, 0.6055], ["C", 0.3318, 0.4972, 0.6046], ["C", 0.4921, 0.8291, 0.6054], ["C", 0.4975, 0.333, 0.6037], ["C", 0.6652, 0.6672, 0.6052], ["C", 0.8286, 0.998, 0.6049], ["C", 0.6645, 0.1633, 0.6048], ["C", 0.8288, 0.4985, 0.6034], ["C", 1.0, 0.8357, 0.6047], ["C", 0.9939, 0.3325, 0.6081], ["Si", 0.1657, 0.6669, 0.5629], ["Si", 0.3327, 0.0005, 0.562], ["Si", 0.1667, 0.1673, 0.5624], ["Si", 0.3332, 0.4993, 0.5621], ["Si", 0.4983, 0.8322, 0.5624], ["Si", 0.4993, 0.3332, 0.5617], ["Si", 0.6663, 0.6668, 0.5622], ["Si", 0.8323, 0.9998, 0.5624], ["Si", 0.6668, 0.1658, 0.5622], ["Si", 0.8329, 0.4996, 0.5616], ["Si", 0.0004, 0.834, 0.5621], ["Si", 0.9982, 0.333, 0.5633], ["C", 0.1667, 0.5, 0.5479], ["C", 0.3333, 0.8333, 0.5479], ["C", 0.1667, 1.0, 0.5479], ["C", 0.3333, 0.3333, 0.5479], ["C", 0.5, 0.6667, 0.5479], ["C", 0.5, 0.1667, 0.5479], ["C", 0.6667, 0.5, 0.5479], ["C", 0.8333, 0.8333, 0.5479], ["C", 0.6667, 1.0, 0.5479], ["C", 0.8333, 0.3333, 0.5479], ["C", 0.0, 0.6667, 0.5479], ["C", 0.0, 0.1667, 0.5479], ["Si", 0.1667, 0.5, 0.5051], ["Si", 0.3333, 0.8333, 0.5051], ["Si", 0.1667, 1.0, 0.5051], ["Si", 0.3333, 0.3333, 0.5051], ["Si", 0.5, 0.6667, 0.5051], ["Si", 0.5, 0.1667, 0.5051], ["Si", 0.6667, 0.5, 0.5051], ["Si", 0.8333, 0.8333, 0.5051], ["Si", 0.6667, 1.0, 0.5051], ["Si", 0.8333, 0.3333, 0.5051], ["Si", 0.0, 0.6667, 0.5051], ["Si", 0.0, 0.1667, 0.5051], ["C", 0.1667, 0.6667, 0.4909], ["C", 0.3333, 0.0, 0.4909], ["C", 0.1667, 0.1667, 0.4909], ["C", 0.3333, 0.5, 0.4909], ["C", 0.5, 0.8333, 0.4909], ["C", 0.5, 0.3333, 0.4909], ["C", 0.6667, 0.6667, 0.4909], ["C", 0.8333, 0.0, 0.4909], ["C", 0.6667, 0.1667, 0.4909], ["C", 0.8333, 0.5, 0.4909], ["C", 0.0, 0.8333, 0.4909], ["C", 0.0, 0.3333, 0.4909], ["Si", 0.1667, 0.6667, 0.4482], ["Si", 0.3333, 0.0, 0.4482], ["Si", 0.1667, 0.1667, 0.4482], ["Si", 0.3333, 0.5, 0.4482], ["Si", 0.5, 0.8333, 0.4482], ["Si", 0.5, 0.3333, 0.4482], ["Si", 0.6667, 0.6667, 0.4482], ["Si", 0.8333, 0.0, 0.4482], ["Si", 0.6667, 0.1667, 0.4482], ["Si", 0.8333, 0.5, 0.4482], ["Si", 0.0, 0.8333, 0.4482], ["Si", 0.0, 0.3333, 0.4482], ["C", 1.0, 0.5, 0.4341], ["C", 0.1667, 0.8333, 0.4341], ["C", 0.0, 0.0, 0.4341], ["C", 0.1667, 0.3333, 0.4341], ["C", 0.3333, 0.6667, 0.4341], ["C", 0.3333, 0.1667, 0.4341], ["C", 0.5, 0.5, 0.4341], ["C", 0.6667, 0.8333, 0.4341], ["C", 0.5, 1.0, 0.4341], ["C", 0.6667, 0.3333, 0.4341], ["C", 0.8333, 0.6667, 0.4341], ["C", 0.8333, 0.1667, 0.4341], ["Si", 1.0, 0.5, 0.3914], ["Si", 0.1667, 0.8333, 0.3914], ["Si", 0.0, 0.0, 0.3914], ["Si", 0.1667, 0.3333, 0.3914], ["Si", 0.3333, 0.6667, 0.3914], ["Si", 0.3333, 0.1667, 0.3914], ["Si", 0.5, 0.5, 0.3914], ["Si", 0.6667, 0.8333, 0.3914], ["Si", 0.5, 1.0, 0.3914], ["Si", 0.6667, 0.3333, 0.3914], ["Si", 0.8333, 0.6667, 0.3914], ["Si", 0.8333, 0.1667, 0.3914], ["C", 0.1667, 0.6667, 0.3771], ["C", 0.3333, 0.0, 0.3771], ["C", 0.1667, 0.1667, 0.3771], ["C", 0.3333, 0.5, 0.3771], ["C", 0.5, 0.8333, 0.3771], ["C", 0.5, 0.3333, 0.3771], ["C", 0.6667, 0.6667, 0.3771], ["C", 0.8333, 0.0, 0.3771], ["C", 0.6667, 0.1667, 0.3771], ["C", 0.8333, 0.5, 0.3771], ["C", 0.0, 0.8333, 0.3771], ["C", 0.0, 0.3333, 0.3771], ["H", 0.1667, 0.6667, 0.353], ["H", 0.3333, 0.0, 0.353], ["H", 0.1667, 0.1667, 0.353], ["H", 0.3333, 0.5, 0.353], ["H", 0.5, 0.8333, 0.353], ["H", 0.5, 0.3333, 0.353], ["H", 0.6667, 0.6667, 0.353], ["H", 0.8333, 0.0, 0.353], ["H", 0.6667, 0.1667, 0.353], ["H", 0.8333, 0.5, 0.353], ["H", 0.0, 0.8333, 0.353], ["H", 0.0, 0.3333, 0.353], ["Si", 0.9923, 0.4971, 0.9995], ["Si", 0.1657, 0.8351, 0.0005], ["Si", 0.0019, 0.0045, 0.0026], ["Si", 0.1623, 0.3276, 0.0011], ["Si", 0.3316, 0.6628, 0.9987], ["Si", 0.3339, 0.1661, 0.9995], ["Si", 0.4983, 0.4986, 0.9998], ["Si", 0.6632, 0.8342, 0.9996], ["Si", 0.4949, 0.0005, 1.0], ["Si", 0.6704, 0.3366, 0.0003], ["Si", 0.8308, 0.6682, 0.0018], ["Si", 0.8268, 0.1631, 0.9998], ["C", 0.1638, 0.6645, 0.0123], ["C", 0.3312, 0.9999, 0.0146], ["C", 0.169, 0.1667, 0.0155], ["C", 0.3297, 0.4962, 0.0139], ["C", 0.4966, 0.8332, 0.0137], ["C", 0.5007, 0.3329, 0.0133], ["C", 0.6634, 0.6678, 0.0142], ["C", 0.8314, 0.999, 0.0141], ["C", 0.6633, 0.1662, 0.0143], ["C", 0.8322, 0.5024, 0.0154], ["C", 0.9993, 0.8356, 0.0149], ["C", 0.9957, 0.3313, 0.0135], ["Si", 0.1663, 0.6661, 0.0561], ["Si", 0.3332, 0.0001, 0.057], ["Si", 0.1676, 0.1668, 0.0575], ["Si", 0.3327, 0.4994, 0.0566], ["Si", 0.4994, 0.8332, 0.0565], ["Si", 0.5001, 0.3332, 0.0565], ["Si", 0.6658, 0.667, 0.0569], ["Si", 0.8326, 0.9996, 0.057], ["Si", 0.666, 0.1665, 0.0568], ["Si", 0.8331, 0.5002, 0.0573], ["Si", 0.0001, 0.8339, 0.0573], ["Si", 0.9991, 0.3331, 0.0566], ["C", 0.1667, 0.5, 0.0709], ["C", 0.3333, 0.8333, 0.0709], ["C", 0.1667, 1.0, 0.0709], ["C", 0.3333, 0.3333, 0.0709], ["C", 0.5, 0.6667, 0.0709], ["C", 0.5, 0.1667, 0.0709], ["C", 0.6667, 0.5, 0.0709], ["C", 0.8333, 0.8333, 0.0709], ["C", 0.6667, 1.0, 0.0709], ["C", 0.8333, 0.3333, 0.0709], ["C", 0.0, 0.6667, 0.0709], ["C", 0.0, 0.1667, 0.0709], ["Si", 0.1667, 0.5, 0.1137], ["Si", 0.3333, 0.8333, 0.1137], ["Si", 0.1667, 1.0, 0.1137], ["Si", 0.3333, 0.3333, 0.1137], ["Si", 0.5, 0.6667, 0.1137], ["Si", 0.5, 0.1667, 0.1137], ["Si", 0.6667, 0.5, 0.1137], ["Si", 0.8333, 0.8333, 0.1137], ["Si", 0.6667, 1.0, 0.1137], ["Si", 0.8333, 0.3333, 0.1137], ["Si", 0.0, 0.6667, 0.1137], ["Si", 0.0, 0.1667, 0.1137], ["C", 0.1667, 0.6667, 0.128], ["C", 0.3333, 0.0, 0.128], ["C", 0.1667, 0.1667, 0.128], ["C", 0.3333, 0.5, 0.128], ["C", 0.5, 0.8333, 0.128], ["C", 0.5, 0.3333, 0.128], ["C", 0.6667, 0.6667, 0.128], ["C", 0.8333, 0.0, 0.128], ["C", 0.6667, 0.1667, 0.128], ["C", 0.8333, 0.5, 0.128], ["C", 0.0, 0.8333, 0.128], ["C", 0.0, 0.3333, 0.128], ["Si", 0.1667, 0.6667, 0.1706], ["Si", 0.3333, 0.0, 0.1706], ["Si", 0.1667, 0.1667, 0.1706], ["Si", 0.3333, 0.5, 0.1706], ["Si", 0.5, 0.8333, 0.1706], ["Si", 0.5, 0.3333, 0.1706], ["Si", 0.6667, 0.6667, 0.1706], ["Si", 0.8333, 0.0, 0.1706], ["Si", 0.6667, 0.1667, 0.1706], ["Si", 0.8333, 0.5, 0.1706], ["Si", 0.0, 0.8333, 0.1706], ["Si", 0.0, 0.3333, 0.1706], ["C", 1.0, 0.5, 0.1847], ["C", 0.1667, 0.8333, 0.1847], ["C", 0.0, 0.0, 0.1847], ["C", 0.1667, 0.3333, 0.1847], ["C", 0.3333, 0.6667, 0.1847], ["C", 0.3333, 0.1667, 0.1847], ["C", 0.5, 0.5, 0.1847], ["C", 0.6667, 0.8333, 0.1847], ["C", 0.5, 1.0, 0.1847], ["C", 0.6667, 0.3333, 0.1847], ["C", 0.8333, 0.6667, 0.1847], ["C", 0.8333, 0.1667, 0.1847], ["Si", 1.0, 0.5, 0.2274], ["Si", 0.1667, 0.8333, 0.2274], ["Si", 0.0, 0.0, 0.2274], ["Si", 0.1667, 0.3333, 0.2274], ["Si", 0.3333, 0.6667, 0.2274], ["Si", 0.3333, 0.1667, 0.2274], ["Si", 0.5, 0.5, 0.2274], ["Si", 0.6667, 0.8333, 0.2274], ["Si", 0.5, 1.0, 0.2274], ["Si", 0.6667, 0.3333, 0.2274], ["Si", 0.8333, 0.6667, 0.2274], ["Si", 0.8333, 0.1667, 0.2274], ["C", 0.1667, 0.6667, 0.2417], ["C", 0.3333, 0.0, 0.2417], ["C", 0.1667, 0.1667, 0.2417], ["C", 0.3333, 0.5, 0.2417], ["C", 0.5, 0.8333, 0.2417], ["C", 0.5, 0.3333, 0.2417], ["C", 0.6667, 0.6667, 0.2417], ["C", 0.8333, 0.0, 0.2417], ["C", 0.6667, 0.1667, 0.2417], ["C", 0.8333, 0.5, 0.2417], ["C", 0.0, 0.8333, 0.2417], ["C", 0.0, 0.3333, 0.2417], ["H", 0.1667, 0.6667, 0.2658], ["H", 0.3333, 0.0, 0.2658], ["H", 0.1667, 0.1667, 0.2658], ["H", 0.3333, 0.5, 0.2658], ["H", 0.5, 0.8333, 0.2658], ["H", 0.5, 0.3333, 0.2658], ["H", 0.6667, 0.6667, 0.2658], ["H", 0.8333, 0.0, 0.2658], ["H", 0.6667, 0.1667, 0.2658], ["H", 0.8333, 0.5, 0.2658], ["H", 0.0, 0.8333, 0.2658], ["H", 0.0, 0.3333, 0.2658], ["O", 0.7068, 0.6326, 0.8055], ["Hf", 0.7062, 0.3007, 0.8818], ["O", 0.1656, 0.8479, 0.7265], ["Hf", 0.5856, 0.4068, 0.6854], ["O", 0.5317, 0.7511, 0.7727], ["B", 0.2594, 0.4874, 0.6718], ["O", 0.4967, 0.7123, 0.8432], ["O", 0.5798, 0.8174, 0.7163], ["O", 0.6981, 0.3496, 0.9635], ["O", 0.1425, 0.2915, 0.9646], ["O", 0.1535, 0.5988, 0.8646], ["O", 0.9748, 0.2688, 0.7119], ["Hf", 0.7012, 0.9413, 0.7544], ["O", 0.5224, 0.1595, 0.8485], ["O", 0.3438, 0.1764, 0.6564], ["O", 0.4336, 0.4447, 0.8357], ["Hf", 0.3998, 0.2562, 0.8533], ["Hf", 0.4203, 0.6295, 0.7315], ["O", 0.4946, 0.8247, 0.9125], ["O", 0.8881, 0.9749, 0.7226], ["O", 0.3446, 0.6535, 0.9624], ["O", 0.4376, 0.952, 0.8153], ["O", 0.0171, 0.0248, 0.964], ["O", 0.0398, 0.567, 0.7893], ["O", 0.9015, 0.7014, 0.7717], ["Hf", 0.3666, 0.7186, 0.8743], ["O", 0.9734, 0.1185, 0.8689], ["O", 0.5421, 0.0198, 0.766], ["B", 0.0753, 0.1645, 0.9492], ["O", 0.4173, 0.5654, 0.8939], ["O", 0.5064, 0.4919, 0.656], ["O", 0.5999, 0.3949, 0.7645], ["O", 0.4177, 0.4682, 0.7658], ["O", 0.157, 0.0748, 0.7104], ["B", 0.862, 0.1449, 0.8732], ["O", 0.8178, 0.342, 0.7353], ["O", 0.6871, 0.6942, 0.9093], ["O", 0.5038, 0.5082, 0.9634], ["Hf", 0.614, 0.9657, 0.6821], ["O", 0.2809, 0.7018, 0.7372], ["B", 0.8475, 0.248, 0.721], ["Hf", 0.6126, 0.2249, 0.7472], ["O", 0.8471, 0.6607, 0.6538], ["O", 0.4056, 0.9196, 0.8674], ["O", 0.8087, 0.0805, 0.9024], ["O", 0.9651, 0.5171, 0.6577], ["Hf", 0.6456, 0.0111, 0.9344], ["O", 0.4876, 0.0062, 0.9625], ["Hf", 0.5896, 0.5987, 0.8657], ["Hf", 0.8447, 0.5212, 0.8001], ["Hf", 0.4396, 0.5907, 0.8034], ["O", 0.5534, 0.5166, 0.723], ["O", 0.8402, 0.6821, 0.9651], ["Hf", 0.2939, 0.0189, 0.6874], ["O", 0.1326, 0.0282, 0.7771], ["O", 0.4952, 0.2169, 0.7112], ["O", 0.3342, 0.1605, 0.9625], ["B", 0.4498, 0.0131, 0.7878], ["O", 0.7159, 0.1055, 0.7195], ["O", 0.8053, 0.1419, 0.9635], ["O", 0.291, 0.4876, 0.7009], ["O", 0.8118, 0.2212, 0.8591], ["B", 0.5268, 0.456, 0.7511], ["O", 0.9605, 0.48, 0.9628], ["O", 0.1612, 0.8497, 0.9638], ["O", 0.7815, 0.7853, 0.8621], ["O", 0.6178, 0.4224, 0.869], ["O", 0.0067, 0.3326, 0.7979], ["B", 0.8621, 0.2506, 0.7906], ["O", 0.3592, 0.2092, 0.8961], ["B", 0.0954, 0.4802, 0.796], ["O", 0.8057, 0.1283, 0.6593], ["O", 0.3948, 0.9175, 0.7074], ["B", 0.8005, 0.732, 0.785], ["B", 0.2784, 0.815, 0.7247], ["O", 0.9702, 0.7005, 0.9046], ["Hf", 0.9927, 0.8239, 0.9394], ["O", 0.1732, 0.3486, 0.6578], ["B", 0.8286, 0.4096, 0.9476], ["B", 0.4539, 0.0095, 0.8438], ["Hf", 0.0165, 0.1266, 0.6914], ["B", 0.2535, 0.08, 0.7941], ["O", 0.576, 0.1374, 0.911], ["O", 0.8245, 0.3977, 0.9172], ["O", 0.7661, 0.306, 0.7935], ["Hf", 0.0203, 0.9082, 0.744], ["O", 0.1815, 0.9211, 0.9062], ["O", 0.6564, 0.3265, 0.6535], ["O", 0.8137, 0.1164, 0.7798], ["O", 0.9102, 0.9191, 0.907], ["O", 0.2621, 0.1233, 0.8229], ["O", 0.2402, 0.5382, 0.8018], ["B", 0.0519, 0.633, 0.8548], ["Hf", 0.4978, 0.6516, 0.9357], ["O", 0.0971, 0.7817, 0.8586], ["O", 0.6467, 0.8349, 0.656], ["B", 0.7955, 0.8019, 0.8918], ["O", 0.3774, 0.0862, 0.7801], ["O", 0.1786, 0.8658, 0.6572], ["Hf", 0.3682, 0.0786, 0.9256], ["O", 0.9152, 0.5401, 0.8433], ["O", 0.8187, 0.8593, 0.7743], ["O", 0.9964, 0.0127, 0.6553], ["O", 0.7967, 0.518, 0.6957], ["B", 0.8733, 0.5632, 0.6697], ["O", 0.0664, 0.1651, 0.9192], ["B", 0.9579, 0.0706, 0.8996], ["O", 0.6516, 0.8392, 0.9618], ["O", 0.4862, 0.0028, 0.6551], ["O", 0.3053, 0.6169, 0.6563], ["B", 0.086, 0.8034, 0.8883]]}, "structure_after_r2scan": {"lattice_angstrom": [[9.228, 5.328, 0.0], [-9.228, 5.328, 0.0], [0.0, 0.0, 44.286]], "sites_fractional": [["Si", 0.9954, 0.5039, 0.6199], ["Si", 0.1705, 0.8389, 0.6199], ["Si", 0.9993, 0.0018, 0.6184], ["Si", 0.1704, 0.3362, 0.619], ["Si", 0.3297, 0.6587, 0.6191], ["Si", 0.3374, 0.1699, 0.6188], ["Si", 0.505, 0.4985, 0.6187], ["Si", 0.6649, 0.832, 0.6183], ["Si", 0.4983, 0.0011, 0.6172], ["Si", 0.6667, 0.3312, 0.6162], ["Si", 0.8369, 0.6673, 0.6169], ["Si", 0.8275, 0.1605, 0.6204], ["C", 0.1665, 0.6677, 0.6061], ["C", 0.3336, 0.0022, 0.604], ["C", 0.1683, 0.169, 0.6053], ["C", 0.3363, 0.4985, 0.6043], ["C", 0.4956, 0.8301, 0.6051], ["C", 0.5006, 0.333, 0.6034], ["C", 0.6687, 0.6675, 0.6047], ["C", 0.8324, 0.999, 0.6044], ["C", 0.667, 0.1645, 0.6037], ["C", 0.8329, 0.4995, 0.6028], ["C", 0.0031, 0.8366, 0.6049], ["C", 0.9988, 0.3339, 0.6078], ["Si", 0.1666, 0.6671, 0.5627], ["Si", 0.3332, 0.0004, 0.5618], ["Si", 0.1673, 0.1674, 0.5623], ["Si", 0.334, 0.4995, 0.5619], ["Si", 0.4986, 0.8323, 0.5622], ["Si", 0.4996, 0.3331, 0.5615], ["Si", 0.6669, 0.6667, 0.562], ["Si", 0.833, 0.9998, 0.5621], ["Si", 0.6669, 0.166, 0.5617], ["Si", 0.8334, 0.4998, 0.5613], ["Si", 0.0009, 0.8342, 0.5621], ["Si", 0.9993, 0.3332, 0.5631], ["C", 0.1667, 0.5, 0.5479], ["C", 0.3333, 0.8333, 0.5479], ["C", 0.1667, 1.0, 0.5479], ["C", 0.3333, 0.3333, 0.5479], ["C", 0.5, 0.6667, 0.5479], ["C", 0.5, 0.1667, 0.5479], ["C", 0.6667, 0.5, 0.5479], ["C", 0.8333, 0.8333, 0.5479], ["C", 0.6667, 1.0, 0.5479], ["C", 0.8333, 0.3333, 0.5479], ["C", 0.0, 0.6667, 0.5479], ["C", 0.0, 0.1667, 0.5479], ["Si", 0.1667, 0.5, 0.5051], ["Si", 0.3333, 0.8333, 0.5051], ["Si", 0.1667, 1.0, 0.5051], ["Si", 0.3333, 0.3333, 0.5051], ["Si", 0.5, 0.6667, 0.5051], ["Si", 0.5, 0.1667, 0.5051], ["Si", 0.6667, 0.5, 0.5051], ["Si", 0.8333, 0.8333, 0.5051], ["Si", 0.6667, 1.0, 0.5051], ["Si", 0.8333, 0.3333, 0.5051], ["Si", 0.0, 0.6667, 0.5051], ["Si", 0.0, 0.1667, 0.5051], ["C", 0.1667, 0.6667, 0.4909], ["C", 0.3333, 0.0, 0.4909], ["C", 0.1667, 0.1667, 0.4909], ["C", 0.3333, 0.5, 0.4909], ["C", 0.5, 0.8333, 0.4909], ["C", 0.5, 0.3333, 0.4909], ["C", 0.6667, 0.6667, 0.4909], ["C", 0.8333, 0.0, 0.4909], ["C", 0.6667, 0.1667, 0.4909], ["C", 0.8333, 0.5, 0.4909], ["C", 0.0, 0.8333, 0.4909], ["C", 0.0, 0.3333, 0.4909], ["Si", 0.1667, 0.6667, 0.4482], ["Si", 0.3333, 0.0, 0.4482], ["Si", 0.1667, 0.1667, 0.4482], ["Si", 0.3333, 0.5, 0.4482], ["Si", 0.5, 0.8333, 0.4482], ["Si", 0.5, 0.3333, 0.4482], ["Si", 0.6667, 0.6667, 0.4482], ["Si", 0.8333, 0.0, 0.4482], ["Si", 0.6667, 0.1667, 0.4482], ["Si", 0.8333, 0.5, 0.4482], ["Si", 0.0, 0.8333, 0.4482], ["Si", 0.0, 0.3333, 0.4482], ["C", 1.0, 0.5, 0.4341], ["C", 0.1667, 0.8333, 0.4341], ["C", 0.0, 0.0, 0.4341], ["C", 0.1667, 0.3333, 0.4341], ["C", 0.3333, 0.6667, 0.4341], ["C", 0.3333, 0.1667, 0.4341], ["C", 0.5, 0.5, 0.4341], ["C", 0.6667, 0.8333, 0.4341], ["C", 0.5, 1.0, 0.4341], ["C", 0.6667, 0.3333, 0.4341], ["C", 0.8333, 0.6667, 0.4341], ["C", 0.8333, 0.1667, 0.4341], ["Si", 1.0, 0.5, 0.3914], ["Si", 0.1667, 0.8333, 0.3914], ["Si", 0.0, 0.0, 0.3914], ["Si", 0.1667, 0.3333, 0.3914], ["Si", 0.3333, 0.6667, 0.3914], ["Si", 0.3333, 0.1667, 0.3914], ["Si", 0.5, 0.5, 0.3914], ["Si", 0.6667, 0.8333, 0.3914], ["Si", 0.5, 1.0, 0.3914], ["Si", 0.6667, 0.3333, 0.3914], ["Si", 0.8333, 0.6667, 0.3914], ["Si", 0.8333, 0.1667, 0.3914], ["C", 0.1667, 0.6667, 0.3771], ["C", 0.3333, 0.0, 0.3771], ["C", 0.1667, 0.1667, 0.3771], ["C", 0.3333, 0.5, 0.3771], ["C", 0.5, 0.8333, 0.3771], ["C", 0.5, 0.3333, 0.3771], ["C", 0.6667, 0.6667, 0.3771], ["C", 0.8333, 0.0, 0.3771], ["C", 0.6667, 0.1667, 0.3771], ["C", 0.8333, 0.5, 0.3771], ["C", 0.0, 0.8333, 0.3771], ["C", 0.0, 0.3333, 0.3771], ["H", 0.1667, 0.6667, 0.353], ["H", 0.3333, 0.0, 0.353], ["H", 0.1667, 0.1667, 0.353], ["H", 0.3333, 0.5, 0.353], ["H", 0.5, 0.8333, 0.353], ["H", 0.5, 0.3333, 0.353], ["H", 0.6667, 0.6667, 0.353], ["H", 0.8333, 0.0, 0.353], ["H", 0.6667, 0.1667, 0.353], ["H", 0.8333, 0.5, 0.353], ["H", 0.0, 0.8333, 0.353], ["H", 0.0, 0.3333, 0.353], ["Si", 0.9949, 0.4979, 0.0003], ["Si", 0.1672, 0.8339, 0.0008], ["Si", 0.0031, 0.004, 0.0025], ["Si", 0.163, 0.3277, 0.0012], ["Si", 0.3339, 0.6628, 0.9985], ["Si", 0.3348, 0.1667, 0.9998], ["Si", 0.5002, 0.4981, 0.9998], ["Si", 0.6651, 0.8346, 0.9998], ["Si", 0.4963, 0.0003, 0.9997], ["Si", 0.6724, 0.3364, 0.0004], ["Si", 0.8316, 0.6669, 0.0019], ["Si", 0.8286, 0.1632, 0.9994], ["C", 0.1663, 0.6646, 0.0126], ["C", 0.3324, 1.0, 0.0145], ["C", 0.1695, 0.1667, 0.0155], ["C", 0.3311, 0.4958, 0.0137], ["C", 0.4981, 0.8334, 0.0136], ["C", 0.5023, 0.3327, 0.0133], ["C", 0.6648, 0.6677, 0.0142], ["C", 0.8333, 0.9994, 0.014], ["C", 0.6648, 0.1658, 0.0141], ["C", 0.8335, 0.5022, 0.0157], ["C", 0.0003, 0.835, 0.0148], ["C", 0.9971, 0.3313, 0.0136], ["Si", 0.1668, 0.666, 0.0563], ["Si", 0.3334, 0.0002, 0.0569], ["Si", 0.1677, 0.1667, 0.0575], ["Si", 0.3328, 0.4992, 0.0565], ["Si", 0.4994, 0.8332, 0.0564], ["Si", 0.5005, 0.3331, 0.0565], ["Si", 0.666, 0.6669, 0.0569], ["Si", 0.8329, 0.9997, 0.0569], ["Si", 0.6662, 0.1664, 0.0567], ["Si", 0.8331, 0.5002, 0.0574], ["Si", 0.0001, 0.8339, 0.0573], ["Si", 0.9991, 0.3329, 0.0566], ["C", 0.1667, 0.5, 0.0709], ["C", 0.3333, 0.8333, 0.0709], ["C", 0.1667, 1.0, 0.0709], ["C", 0.3333, 0.3333, 0.0709], ["C", 0.5, 0.6667, 0.0709], ["C", 0.5, 0.1667, 0.0709], ["C", 0.6667, 0.5, 0.0709], ["C", 0.8333, 0.8333, 0.0709], ["C", 0.6667, 1.0, 0.0709], ["C", 0.8333, 0.3333, 0.0709], ["C", 0.0, 0.6667, 0.0709], ["C", 0.0, 0.1667, 0.0709], ["Si", 0.1667, 0.5, 0.1137], ["Si", 0.3333, 0.8333, 0.1137], ["Si", 0.1667, 1.0, 0.1137], ["Si", 0.3333, 0.3333, 0.1137], ["Si", 0.5, 0.6667, 0.1137], ["Si", 0.5, 0.1667, 0.1137], ["Si", 0.6667, 0.5, 0.1137], ["Si", 0.8333, 0.8333, 0.1137], ["Si", 0.6667, 1.0, 0.1137], ["Si", 0.8333, 0.3333, 0.1137], ["Si", 0.0, 0.6667, 0.1137], ["Si", 0.0, 0.1667, 0.1137], ["C", 0.1667, 0.6667, 0.128], ["C", 0.3333, 0.0, 0.128], ["C", 0.1667, 0.1667, 0.128], ["C", 0.3333, 0.5, 0.128], ["C", 0.5, 0.8333, 0.128], ["C", 0.5, 0.3333, 0.128], ["C", 0.6667, 0.6667, 0.128], ["C", 0.8333, 0.0, 0.128], ["C", 0.6667, 0.1667, 0.128], ["C", 0.8333, 0.5, 0.128], ["C", 0.0, 0.8333, 0.128], ["C", 0.0, 0.3333, 0.128], ["Si", 0.1667, 0.6667, 0.1706], ["Si", 0.3333, 0.0, 0.1706], ["Si", 0.1667, 0.1667, 0.1706], ["Si", 0.3333, 0.5, 0.1706], ["Si", 0.5, 0.8333, 0.1706], ["Si", 0.5, 0.3333, 0.1706], ["Si", 0.6667, 0.6667, 0.1706], ["Si", 0.8333, 0.0, 0.1706], ["Si", 0.6667, 0.1667, 0.1706], ["Si", 0.8333, 0.5, 0.1706], ["Si", 0.0, 0.8333, 0.1706], ["Si", 0.0, 0.3333, 0.1706], ["C", 1.0, 0.5, 0.1847], ["C", 0.1667, 0.8333, 0.1847], ["C", 0.0, 0.0, 0.1847], ["C", 0.1667, 0.3333, 0.1847], ["C", 0.3333, 0.6667, 0.1847], ["C", 0.3333, 0.1667, 0.1847], ["C", 0.5, 0.5, 0.1847], ["C", 0.6667, 0.8333, 0.1847], ["C", 0.5, 1.0, 0.1847], ["C", 0.6667, 0.3333, 0.1847], ["C", 0.8333, 0.6667, 0.1847], ["C", 0.8333, 0.1667, 0.1847], ["Si", 1.0, 0.5, 0.2274], ["Si", 0.1667, 0.8333, 0.2274], ["Si", 0.0, 0.0, 0.2274], ["Si", 0.1667, 0.3333, 0.2274], ["Si", 0.3333, 0.6667, 0.2274], ["Si", 0.3333, 0.1667, 0.2274], ["Si", 0.5, 0.5, 0.2274], ["Si", 0.6667, 0.8333, 0.2274], ["Si", 0.5, 1.0, 0.2274], ["Si", 0.6667, 0.3333, 0.2274], ["Si", 0.8333, 0.6667, 0.2274], ["Si", 0.8333, 0.1667, 0.2274], ["C", 0.1667, 0.6667, 0.2417], ["C", 0.3333, 0.0, 0.2417], ["C", 0.1667, 0.1667, 0.2417], ["C", 0.3333, 0.5, 0.2417], ["C", 0.5, 0.8333, 0.2417], ["C", 0.5, 0.3333, 0.2417], ["C", 0.6667, 0.6667, 0.2417], ["C", 0.8333, 0.0, 0.2417], ["C", 0.6667, 0.1667, 0.2417], ["C", 0.8333, 0.5, 0.2417], ["C", 0.0, 0.8333, 0.2417], ["C", 0.0, 0.3333, 0.2417], ["H", 0.1667, 0.6667, 0.2658], ["H", 0.3333, 0.0, 0.2658], ["H", 0.1667, 0.1667, 0.2658], ["H", 0.3333, 0.5, 0.2658], ["H", 0.5, 0.8333, 0.2658], ["H", 0.5, 0.3333, 0.2658], ["H", 0.6667, 0.6667, 0.2658], ["H", 0.8333, 0.0, 0.2658], ["H", 0.6667, 0.1667, 0.2658], ["H", 0.8333, 0.5, 0.2658], ["H", 0.0, 0.8333, 0.2658], ["H", 0.0, 0.3333, 0.2658], ["O", 0.7458, 0.6403, 0.8006], ["Hf", 0.7271, 0.2871, 0.8834], ["O", 0.2026, 0.8491, 0.7243], ["Hf", 0.602, 0.4103, 0.6844], ["O", 0.5821, 0.7598, 0.7711], ["B", 0.2814, 0.4933, 0.6714], ["O", 0.5303, 0.7108, 0.8443], ["O", 0.6192, 0.8232, 0.7149], ["O", 0.703, 0.3504, 0.9636], ["O", 0.1435, 0.291, 0.9645], ["O", 0.1844, 0.6071, 0.8605], ["O", 0.0124, 0.2734, 0.7084], ["Hf", 0.7509, 0.9516, 0.7516], ["O", 0.5606, 0.1616, 0.8477], ["O", 0.3478, 0.173, 0.656], ["O", 0.4788, 0.4503, 0.835], ["Hf", 0.4365, 0.2587, 0.8519], ["Hf", 0.4616, 0.6376, 0.731], ["O", 0.5027, 0.8237, 0.9125], ["O", 0.9343, 0.9875, 0.7212], ["O", 0.3496, 0.6542, 0.9622], ["O", 0.4893, 0.9624, 0.8129], ["O", 0.022, 0.0238, 0.9636], ["O", 0.0872, 0.5779, 0.7856], ["O", 0.9433, 0.7084, 0.7671], ["Hf", 0.3921, 0.7182, 0.8732], ["O", 0.9886, 0.1248, 0.8711], ["O", 0.5911, 0.0265, 0.7636], ["B", 0.0909, 0.1643, 0.9497], ["O", 0.438, 0.5635, 0.8948], ["O", 0.5144, 0.4902, 0.6554], ["O", 0.6485, 0.4044, 0.7625], ["O", 0.4615, 0.4719, 0.7668], ["O", 0.2002, 0.0794, 0.7096], ["B", 0.8825, 0.1621, 0.874], ["O", 0.8589, 0.3522, 0.7309], ["O", 0.7093, 0.711, 0.911], ["O", 0.5084, 0.5068, 0.9633], ["Hf", 0.6339, 0.9711, 0.6809], ["O", 0.3211, 0.7076, 0.7371], ["B", 0.8861, 0.2547, 0.7176], ["Hf", 0.6559, 0.2313, 0.7444], ["O", 0.8504, 0.6584, 0.6535], ["O", 0.4356, 0.9172, 0.8639], ["O", 0.7853, 0.0971, 0.8978], ["O", 0.9763, 0.5217, 0.6566], ["Hf", 0.6498, 0.0144, 0.9339], ["O", 0.4899, 0.0064, 0.9623], ["Hf", 0.6116, 0.5919, 0.8688], ["Hf", 0.8891, 0.5289, 0.795], ["Hf", 0.4929, 0.6052, 0.8027], ["O", 0.5861, 0.5224, 0.7229], ["O", 0.8406, 0.6782, 0.9651], ["Hf", 0.3253, 0.0141, 0.6848], ["O", 0.1834, 0.036, 0.7743], ["O", 0.5307, 0.2208, 0.7098], ["O", 0.3317, 0.164, 0.9627], ["B", 0.5011, 0.0226, 0.7855], ["O", 0.755, 0.1124, 0.7173], ["O", 0.8098, 0.1437, 0.9629], ["O", 0.3274, 0.4972, 0.6998], ["O", 0.8679, 0.2598, 0.8576], ["B", 0.5691, 0.463, 0.7512], ["O", 0.967, 0.4842, 0.9636], ["O", 0.1621, 0.8437, 0.964], ["O", 0.8041, 0.7777, 0.8625], ["O", 0.6443, 0.4171, 0.8719], ["O", 0.0617, 0.3466, 0.7935], ["B", 0.9165, 0.2629, 0.7867], ["O", 0.3673, 0.2064, 0.8933], ["B", 0.1475, 0.4952, 0.7926], ["O", 0.8025, 0.1325, 0.6569], ["O", 0.4315, 0.9185, 0.7063], ["B", 0.8435, 0.7401, 0.7813], ["B", 0.3153, 0.8173, 0.724], ["O", 0.982, 0.7038, 0.9045], ["Hf", 0.9956, 0.8184, 0.9403], ["O", 0.1918, 0.3527, 0.6576], ["B", 0.8358, 0.41, 0.9486], ["B", 0.4934, 0.0129, 0.8415], ["Hf", 0.0707, 0.1409, 0.6903], ["B", 0.3041, 0.088, 0.7911], ["O", 0.5734, 0.1374, 0.9121], ["O", 0.8371, 0.395, 0.9184], ["O", 0.818, 0.3148, 0.7893], ["Hf", 0.0625, 0.9157, 0.7422], ["O", 0.1931, 0.924, 0.9074], ["O", 0.6667, 0.329, 0.6524], ["O", 0.8689, 0.1291, 0.7757], ["O", 0.9314, 0.9299, 0.9061], ["O", 0.311, 0.1295, 0.8201], ["O", 0.2932, 0.5563, 0.7986], ["B", 0.085, 0.6466, 0.852], ["Hf", 0.5069, 0.655, 0.937], ["O", 0.1269, 0.7906, 0.8602], ["O", 0.6519, 0.8338, 0.6548], ["B", 0.815, 0.8085, 0.8917], ["O", 0.4289, 0.0957, 0.7774], ["O", 0.1888, 0.863, 0.6567], ["Hf", 0.374, 0.087, 0.9261], ["O", 0.9557, 0.565, 0.8376], ["O", 0.8696, 0.8724, 0.7723], ["O", 0.0037, 0.0181, 0.6551], ["O", 0.8116, 0.5188, 0.6953], ["B", 0.8851, 0.5656, 0.669], ["O", 0.0997, 0.169, 0.919], ["B", 0.009, 0.0761, 0.8979], ["O", 0.6575, 0.841, 0.9621], ["O", 0.4948, 0.0057, 0.6546], ["O", 0.3137, 0.619, 0.6559], ["B", 0.1029, 0.8055, 0.8894]]}, "definitions": "The barrier for holes is the channel's valence edge less the insulator's, and that for electrons is the insulator's conduction edge less the channel's. By our own rule, the glass's valence edge passes over one filled level for every 20 anions, which in oxides usually puts it 0.2 to 0.7 eV under the highest, and with nitrogen can put it further. Its conduction edge passes over up to as many empty levels that are spread over fewer than ten atoms.", "run_times": ["r²SCAN and HSE06 on the channel's crystal (8 atoms): 8 s on 16 vCPUs (Intel Xeon).", "melt, quench and vibrations of the glass with PET-MAD, 6 runs (110 atoms): 899 to 1,088 s each on 4 vCPUs (Intel Xeon).", "r²SCAN relaxation of the glass in the DFT code, 6 runs (110 atoms): 247 to 1,365 s each on 16 vCPUs (AMD EPYC, Intel Xeon).", "levels of the glass in the DFT code, once with HSE06 and twice with dielectric-dependent PBE0, 6 runs (110 atoms): 320 to 625 s each on 16 vCPUs (AMD EPYC, Intel Xeon).", "melt and quench of the insulator on the channel with PET-MAD, 10 runs (279 atoms): 681 to 1,818 s each on 16 vCPUs (AMD EPYC, Intel Xeon).", "r²SCAN relaxation of the stack in the DFT code, 10 runs (375 atoms): 219 to 516 s each on 16 vCPUs (AMD EPYC)."]}